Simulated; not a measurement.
{"formula": "Sr2Au4GeSi3", "space_group": "P-4m2", "property": "relaxed structure and formation energy", "method": {"name": "r²SCAN", "program": "our DFT code", "known_error": "On alloys and other crystals with few anions or none in our tests, it missed measured formation enthalpies by 0.05 eV per atom and volumes by 1.5% on average. Its competing phases and elements may have used any of our builds. Put on one zero, their energies agreed within 0.13 meV per atom in nine of ten, but about one magnetic run in fifty ended in another state."}, "notes": ["A learned potential took the relaxation's first steps, and DFT finished it. No distortion of lower symmetry was looked for, except any that an order of spins or orbitals brings, so the crystal may be unstable against one.", "The values with spin–orbit coupling rest on a further run, with no atom moved. All the others leave it out. In our tests on six compounds, our DFT code and VASP differed by 0.01 eV per atom on average in the coupling's effect on the formation energy.", "The hull is built from a list of measured and predicted phases of these elements, in the same method. Most of those were relaxed by a learned potential and then loosely by DFT, which in a few left the potential's cell as it was.", "In our tests the cohesive energies of 22 transition metals missed by 0.4 eV per atom on average, and a compound carries its elements' errors in proportion.", "The states at the Fermi level are averaged over about 0.1 eV.", "A label such as Au1 counts that element's sites, in the structure's order.", "The formation energy is relative to fcc Sr (ferromagnetic in r²SCAN, unlike the real metal; the moments lower that metal by about 8 meV per Sr atom), fcc Au, diamond Ge and diamond Si.", "Our list of phases has no other structure of this formula, so none was compared."], "structure": {"cell": {"a": 4.422, "c": 10.414}, "sites": [["Sr", "2g", 0, 0.5, 0.2481], ["Au", "1a", 0, 0, 0], ["Au", "1b", 0.5, 0.5, 0], ["Au", "2g", 0, 0.5, 0.6337], ["Ge", "1c", 0.5, 0.5, 0.5], ["Si", "1d", 0, 0, 0.5], ["Si", "2g", 0, 0.5, 0.8713]], "relaxed_in": "r²SCAN", "before_relaxation": {"source": "a calculated one from the Alexandria database", "space_group": "P-4m2", "cell": {"a": 4.471, "c": 10.487}, "sites": [["Sr", "2g", 0, 0.5, 0.247], ["Au", "1a", 0, 0, 0], ["Au", "1b", 0.5, 0.5, 0], ["Au", "2g", 0, 0.5, 0.6349], ["Ge", "1c", 0.5, 0.5, 0.5], ["Si", "1d", 0, 0, 0.5], ["Si", "2g", 0, 0.5, 0.8722]]}}, "values": {"formation_energy_eV_per_atom": -0.499, "energy_above_hull_meV_per_atom": 36, "cohesive_energy_eV_per_atom": 4.02, "band_gap_eV": 0.0, "states_at_fermi_level_per_eV_per_atom": 0.35, "unenhanced_sommerfeld_coefficient_mJ_per_K2_per_mol_of_atoms": 0.83, "density_g_per_cm3": 9.13, "volume_Å3_per_atom": 20.36, "magnetic_order": "none", "formation_energy_with_spin_orbit_eV_per_atom": -0.526, "band_gap_with_spin_orbit_eV": 0.0, "states_at_fermi_level_with_spin_orbit_per_eV_per_atom": 0.36, "dimensions_of_bonding": 3, "is_polar": false, "nearest_neighbours_Å": {"Au–Si": 2.47, "Au–Ge": 2.61, "Sr–Au": 3.36}, "neighbours": {"Sr": "8 Au (4 at 3.36 and 4 at 3.40 Å), 6 Si (4 at 3.36 and 2 at 3.43 Å) and 2 Ge at 3.43 Å [1 more Si at 3.92 Å]", "Au1 and Au2": "4 Si at 2.59 Å, 4 Au at 3.13 Å and 4 Sr at 3.40 Å", "Au3": "3 Si (1 at 2.47 and 2 at 2.61 Å), 2 Ge at 2.61 Å and 4 Sr at 3.36 Å", "Ge": "4 Au at 2.61 Å, 4 Si at 3.13 Å and 4 Sr at 3.43 Å", "Si1": "4 Au at 2.61 Å, 4 Ge at 3.13 Å and 4 Sr at 3.43 Å [distorted cuboctahedron]", "Si2": "5 Au (1 at 2.47 and 4 at 2.59 Å) and 4 Sr at 3.36 Å [1 more Sr at 3.92 Å]"}, "lowest_mixture_of_other_formulas": [{"formula": "SrAu3Si", "space_group": "P4/nmm", "share_of_atoms": 0.6, "formation_energy_eV_per_atom": -0.606, "structure_is_by_analogy": true}, {"formula": "Sr2AuGe3", "space_group": "Fmmm", "share_of_atoms": 0.2, "formation_energy_eV_per_atom": -0.722, "structure_is_from": "OQMD"}, {"formula": "Si", "share_of_atoms": 0.16}, {"formula": "Sr2AuSi3", "space_group": "Fmmm", "share_of_atoms": 0.04, "formation_energy_eV_per_atom": -0.692, "structure_is_from": "OQMD"}], "energy_above_that_mixture_meV_per_atom": 36}, "notes_on_the_results": {"notes": ["No lower state came from starting with parallel spins."]}, "run_times": {"relaxation_and_ground_state": ["The learned potential PET-MAD, first guess at the structure, which DFT may not use (10 atoms): 12 s on 4 vCPUs (AMD EPYC).", "Our DFT code, r²SCAN single point, 5 runs (10 atoms): from 13 s (192 k-points, light settings) to 25 s (192 k-points, spin-polarised, light settings) on 4 vCPUs (AMD EPYC), summing to 98 s.", "Our DFT code, r²SCAN relaxation, 2 runs (10 atoms, 4 steps): 9 s (196 k-points) and 13 s (432 k-points) on 16 vCPUs (AMD EPYC).", "Our DFT code, r²SCAN single point with band energies (10 atoms, 256 k-points, bands at 121 k-points): 17 s on 16 vCPUs (AMD EPYC).", "Our DFT code, r²SCAN single point with density of states (10 atoms, 147 k-points, 1,176-point k-mesh for the density of states): 13 s on 16 vCPUs (AMD EPYC).", "Our DFT code, r²SCAN+SOC single point with density of states (10 atoms, 147 k-points, 1,176-point k-mesh for the density of states): 41 s on 16 vCPUs (AMD EPYC).", "Together these used 32 vCPU-minutes."]}}